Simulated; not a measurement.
{"fragment": "CpH", "formula": "C5H6", "abbreviations": {"CpH": "cyclopentadiene, C5H6"}, "face": "Ir(211)", "about": "Part of a network of reactions for the thermal atomic layer deposition of Ir on itself. The slab was cut from the crystal at rev-vdW-DF2's lattice (a = 3.859 Å), and is 8.5 Å thick, with its lowest 50% of atoms held. It has (111) terraces three atoms wide, between (100) steps. In rev-vdW-DF2's tests of this slab with Cl, CO and an adatom, a finer k-mesh than the energies' moved an energy of adsorption by up to 0.008 eV (0.4%), a wider cell (where the site was the same) by 0.009 eV (0.5%), and more held layers by 0.02 eV (1.2%), where the percentages are of those energies' mean size.", "method": "Plane-wave PAW DFT. rev-vdW-DF2 made the structures and vibrations, from starts that learned potentials proposed, and r²SCAN+rVV10, optB88-vdW and RPBE are single points on those structures. optB88-vdW is close kin to rev-vdW-DF2, so their agreement shows little, and RPBE has no dispersion, so it binds large fragments too weakly. A star marks what is adsorbed. Each fragment is alone in its cell on a clean face, where a film that grows is crowded and rough. Energies are electronic, with no zero-point energy unless they say so. The slab is Ir72, with its lowest 36 atoms held, in a cell of 1.09 nm² by 25 Å, with a dipole correction. Its k-mesh is 2×2 shifted for structures and 3×3 shifted for energies, which are extrapolated from a Gaussian smearing of 0.2 eV. Each energy had a search for lower electronic states. rev-vdW-DF2's also tested for a magnet, and the other methods have spin only where it found one. Free molecules and solids were relaxed in rev-vdW-DF2 too, in cells and meshes of their own, and each method has one cutoff for them and the slab. Atoms count as bonded within 1.22 times the sum of their covalent radii plus 0.1 Å, and hollows of different stacking aren't told apart. Wavenumbers are with the slab held still, so by the reduced mass the stretch of a bond to one of its atoms is too low, by up to about half where that atom is much the lighter.", "search": "The learned potential PET-MAD relaxed 112 starts, which were made by docking it at random sites. It then tried 96 changes to the lowest. Another learned potential relaxed 144 more starts. DFT relaxed 3 of the proposed structures.", "known_errors": ["Against 9 binding energies of H, O and small molecules on Ru, Rh and Ir, derived from measurements, the mean absolute error was 0.33 eV (29% of the mean size) in rev-vdW-DF2, 0.49 (43%) in r²SCAN+rVV10, 0.33 (29%) in optB88-vdW and 0.29 (25%) in RPBE. In rev-vdW-DF2, all of them were too strong. RPBE's error is mostly that of NH₃ and two alkanes, which it binds too weakly or not at all. In rev-vdW-DF2, 7 differences between them of over 0.2 eV (0.61 on average) were 25% off, and 100% had the right sign. So rev-vdW-DF2 missed our pass mark (0.2 eV and 25%, with differences under 50% off and 85% right in sign). Trends between faces are barely tested. No measured case had a halogen, a precursor or a large ligand, or was on Mo or a compound.", "A random 75 early fragments were searched again, about three times as hard and from another seed. In rev-vdW-DF2 that found a state over 0.1 eV lower (3% of a mean formation energy) in 6 of them, by at most 0.8 eV. The larger ones among them had had about 50 to 65 starts on PET-MAD, where later ones have 112."], "first_starts_that_became_something_else_on_PET-MAD": {"cyclo[CCHCH2CHCH]* + H*": 4, "cyclo[CCH2CH2CHCH]*": 2}, "adsorption_energy_eV": {"reaction": "CpH(g) → CpH*", "rev-vdW-DF2": -3.32, "r²SCAN+rVV10": -3.75, "optB88-vdW": -3.2, "RPBE": -2.1, "range": "1.65 eV, 53% of their mean size (0.55 eV without RPBE)", "signs": "agree"}, "formation_energy_eV": {"reaction": "5 CH4(g) → CpH* + 7 H2(g)", "rev-vdW-DF2": 2.68, "r²SCAN+rVV10": 3.01, "optB88-vdW": 2.77, "RPBE": 4.4, "range": "1.72 eV, 53% of their mean size (0.33 eV without RPBE)", "signs": "agree"}, "desorption": {"about": "Whole, by detailed balance with an ideal gas, assuming that every collision sticks with no barrier, on 15 sites a nm². It may react sooner. The adsorbate's atoms vibrate harmonically on a rigid slab, with imaginary modes and those under 50 cm⁻¹ raised to that, which understates the entropy of what is loosely bound.", "°C": [200, 300, 400], "rev-vdW-DF2_zero_point_change_on_adsorbing_eV": 0.06, "free_energy_of_adsorption_at_10_Pa_eV": {"rev-vdW-DF2": [-1.91, -1.63, -1.34], "r²SCAN+rVV10": [-2.34, -2.06, -1.78], "optB88-vdW": [-1.79, -1.51, -1.23], "RPBE": [-0.69, -0.41, -0.13]}, "log10_rate_constant_per_s": {"rev-vdW-DF2": [-16.3, -10.3, -6.1], "r²SCAN+rVV10": [-21.0, -14.2, -9.4], "optB88-vdW": [-15.1, -9.3, -5.3], "RPBE": [-3.4, 0.4, 3.0], "range": [17.6, 14.6, 12.4], "range_without_RPBE": [5.9, 4.9, 4.1]}}, "in_rev-vdW-DF2": {"bonded": "C to 1 Ir (×4)", "bonds_to_the_slab_Å": {"C1–Ir(s)": [2.18], "C3–Ir(s)": [2.18], "C5–Ir(s)": [2.17], "C10–Ir(s)": [2.17]}, "own_bonds_Å": {"C1–C3": 1.48, "C3–C5": 1.44, "C5–C7": 1.52, "C1–C10": 1.44, "C7–C10": 1.52}, "bader_charge_e": -0.05, "bader_charges_e": {"C1": -0.09, "C3": -0.09, "C5": -0.1, "C7": 0.05, "C10": -0.1}, "work_function_eV": {"clean": 5.53, "with_it": 4.7}, "d_band_centre_of_the_bonded_atoms_when_clean_eV": -1.9, "largest_move_of_a_slab_atom_Å": 0.08, "wavenumbers_cm-1": "76 131 136 273 373 398 457 579 728 740 790 810 853 886 894 940 951 965 1036 1045 1107 1214 1240 1291 1317 1367 1402 2877 2936 3076 3079 3088 3098", "poses_and_their_eV_above_it_on_the_structures_mesh": [["C to 1 Ir (×4)", 0.0], ["C to 1 Ir (×4)", 0.5]], "structure_Å": "C1 0.00 0.00 1.93; H2 0.13 1.07 2.10; C3 1.15 -0.94 1.93; H4 2.17 -0.60 2.10; C5 0.65 -2.26 2.18; H6 1.27 -3.04 2.63; C7 -0.82 -2.18 2.55; H8 -1.45 -2.95 2.08; H9 -0.93 -2.31 3.65; C10 -1.20 -0.75 2.18; H11 -2.09 -0.30 2.63; Ir(s) -1.08 -0.32 0.07; Ir(s) 1.05 -2.06 0.07"}, "run_times": ["a search for a fragment's poses with the learned potential PET-MAD (83 atoms): 550 s on 16 vCPUs (AMD EPYC).", "relaxations with a learned potential, and not DFT (83 atoms): 22 s on one shared H100.", "rev-vdW-DF2 relaxation of a slab, 4 runs (72 to 83 atoms): 37 to 136 s each on 16 vCPUs (AMD EPYC, Intel Xeon).", "rev-vdW-DF2 single point on a slab, with a search for lower electronic states, 3 runs (72 to 83 atoms): 23 to 418 s each on 16 vCPUs (AMD EPYC, Intel Xeon).", "r²SCAN+rVV10 single point on a slab, with a search for lower electronic states, 2 runs (72 to 83 atoms): 120 to 264 s each on 16 vCPUs (AMD EPYC).", "optB88-vdW single point on a slab, with a search for lower electronic states, 2 runs (72 to 83 atoms): 48 to 114 s each on 16 vCPUs (AMD EPYC, Intel Xeon).", "RPBE single point on a slab, with a search for lower electronic states, 2 runs (72 to 83 atoms): 37 to 47 s each on 16 vCPUs (AMD EPYC).", "rev-vdW-DF2 force constants of an adsorbate by finite differences in the DFT code, 2 runs (83 atoms): 604 to 755 s each on 16 vCPUs (AMD EPYC)."]}